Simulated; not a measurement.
{"formula": "CrTa2O6", "space_group": "P-1", "property": "orbital make-up of the electronic states", "method": {"name": "r²SCAN+U (U = 1 eV on Cr), with Löwdin's projections of the states", "program": "our DFT code", "known_error": "In our tests on eleven compounds of Cr to Ni, VASP's U, which acts on other orbitals than our DFT code's, gave the d states 1 to 9 points more of the valence edge, in one made the lowest empty state another band's, and moved the d states' centre up by up to 0.4 eV and the anion's p down by up to 0.6 in the five where those were compared, while another choice of orbitals often changes a share by 10 to 60% of itself."}, "notes": ["Our DFT code projects the states on free atoms' orbitals, made orthogonal by Löwdin's method, and our own script averages over energy, so counts and shares are approximate.", "A shell's centre is the mean energy of the middle 80% of its filled states, over all its element's atoms, and its marks are the means around their 10% and 90% points. Its count includes its share of the bonds, so a formally empty shell has one too.", "What a shell has below the lowest energy that is counted, as in the 2s bands of N, O and F, is left out, so its count can be short.", "Energies are from the valence-band top, and states are counted down to −12 eV. A shell may have gaps between its marks, so its centre is a mean and needn't be a level. Weight in a distant band can pull a mark far out, and the centre too.", "The U lowers the filled states of the shell that it acts on and raises the empty ones, so these figures depend on its size.", "The shares of the highest filled and the lowest empty state are means over any states that are degenerate with them. Those within 0.3 eV can differ, since a flatter band nearby can outweigh that state.", "The rest of the states lies in shells that aren't named, such as most elements' outer s, or in no orbital, as between the atoms. Most metals' empty p shells aren't projected on, so their neighbours' counts and shares take in part of that weight.", "These states are calculated without spin–orbit coupling, which would split Ta 5d.", "The remaining notes are on the crystal's structure and ground state.", "In our tests on oxides, the gap in r²SCAN with a U missed measured ones by 0.5 eV on average, and was about as often too wide as too narrow.", "r²SCAN+U can choose the wrong magnetic order, or give one to a crystal that really has none."], "caution": "The crystal's structure or ground state is in some doubt; see the notes after the results.", "structure": {"cell": {"a": 4.75, "b": 9.509, "c": 10.359, "alpha": 116.9, "beta": 90.69, "gamma": 90.25}, "sites": [["Cr", "1a", 0, 0, 0], ["Cr", "1c", 0, 0.5, 0], ["Cr", "1f", 0.5, 0, 0.5], ["Cr", "1h", 0.5, 0.5, 0.5], ["Ta", "2i", -0.0024, 0.3409, 0.6704], ["Ta", "2i", 0.0045, 0.1622, 0.3349], ["Ta", "2i", 0.5009, 0.8304, 0.1673], ["Ta", "2i", 0.4956, 0.6736, 0.8333], ["O", "2i", 0.1892, 0.3461, 0.5016], ["O", "2i", 0.1904, 0.8423, 0.4974], ["O", "2i", 0.1928, 0.5214, 0.8286], ["O", "2i", 0.2009, 0.6815, 0.1714], ["O", "2i", 0.2082, 0.0163, 0.8149], ["O", "2i", 0.2125, 0.1842, 0.1772], ["O", "2i", 0.2797, 0.6986, 0.6831], ["O", "2i", 0.2925, 0.2053, 0.6851], ["O", "2i", 0.2973, 0.0086, 0.3281], ["O", "2i", 0.3024, 0.8492, 0.0013], ["O", "2i", 0.3084, 0.5087, 0.3248], ["O", "2i", 0.3192, 0.3404, 1.0004]], "relaxed_in": "r²SCAN+U (U = 1 eV on Cr)", "starting_structure": "a calculated one from the Materials Project"}, "values": {"filled_shells": {"Cr 3d": {"electrons_per_atom": 4.3, "centre_eV": -2.72, "lower_mark_eV": -6.7, "upper_mark_eV": -0.5}, "Ta 5d": {"electrons_per_atom": 2.3, "centre_eV": -7.05, "lower_mark_eV": -8.5, "upper_mark_eV": -3.9}, "O 2p": {"electrons_per_atom": 4.9, "centre_eV": -5.84, "lower_mark_eV": -8.1, "upper_mark_eV": -4.0}}, "shares_within_0.3_eV_of_the_valence_band_top_percent": {"Cr 3d": 61, "Ta 5d": 19, "O 2p": 13, "the rest": 6}, "shares_within_0.3_eV_of_the_conduction_band_bottom_percent": {"Ta 5d": 72, "Cr 3d": 16, "O 2p": 9, "the rest": 3}, "shares_of_the_highest_filled_state_percent": {"Cr 3d": 70, "O 2p": 18, "Ta 5d": 4, "the rest": 8}, "shares_of_the_lowest_empty_state_percent": {"Ta 5d": 77, "Cr 3d": 14, "O 2p": 7, "the rest": 2}}, "ground_state": {"method": "r²SCAN+U", "program": "our DFT code", "energy_above_hull_meV_per_atom": 22, "magnetic_order": "ferrimagnetic"}, "notes_on_the_results": {"notes": ["The remaining notes are on the crystal's structure and ground state.", "The lowest calculated mixture of competing phases rests on the fitted energy of Cr, with which that metal's compounds are usually off by 0.1 eV for each of its atoms, and seldom by over 0.3. Alloys and other metal-rich compounds of Cr are left out in r²SCAN+U, and one of them might lower the mixture.", "The electrons with a U may settle in several states, and this is the lowest that a search found in this cell."]}, "run_times": {"this_property": ["Our DFT code, r²SCAN+U single point with density of states (36 atoms, 96 k-points, 504-point k-mesh for the density of states, spin-polarised): 9.6 min on 16 vCPUs (Intel Xeon)."]}}